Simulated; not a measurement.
{"formula": "InGa3Sb4", "space_group": "P-43m", "property": "core-level shift in X-ray photoemission", "of": {"line": "Ga 2p", "reference": "gallium, in space group 64"}, "method": {"name": "r²SCAN without spin–orbit coupling, with a core electron taken out of one atom in a supercell of 32 atoms, and the valence electrons relaxed (ΔSCF). Our own script subtracts the reference crystal's result", "program": "VASP 6.6.1, with our DFT code and pydefect 0.10.1 for a charged supercell's images", "known_error": "In our tests on 31 lines of mostly covalent crystals with a gap and no oxygen or halogen, it missed the measured shifts by 0.3 eV on average, usually too high, and by about 0.9 in diamond, AlN and ZnS, while in ionic oxides most shifts were about 1 eV too high."}, "notes": ["The hole leaves the supercell charged. The screening part includes a correction of +0.13 eV for its periodic images, with the electrons' permittivity of 16.4 that our DFT code gives in r²SCAN.", "Counted from the valence band's top, as the known error's measurements of such crystals are too, a shift tells as much of that top as of the atom's charge. Counted from the Fermi level, as most spectra are, the line would lie higher by up to that top's real distance from the conduction band. The top is r²SCAN's, whose error differs between kinds of state, so a small shift between two crystals with unlike tops may be the functional's.", "If the valence band's top is mainly of the p states of Sb, spin–orbit coupling would raise it, and the shift with it, by tenths of an eV.", "A positive shift is a higher binding energy than the reference's. The initial-state part is from the level's depth in the ground state, and the screening part is positive where the hole is screened less well than in the reference. Satellites, vibrations and surfaces are left out.", "The level's depth is from the crystal's own cell, and the screening part from two runs of the supercell with the same settings, with the hole and without. There the hole's atom is a species of its own, and the others may have softer PAW files.", "The reference was calculated at its measured structure.", "The remaining notes are on the crystal's structure and ground state.", "With spin–orbit coupling a gap in r²SCAN+rVV10 is usually too narrow, so it needn't be nearer the real one than the gap without."], "caution": "Some of these results are doubtful; see the notes after them.", "structure": {"cell": {"a": 6.211}, "sites": [["In", "1a", 0, 0, 0], ["Ga", "3c", 0, 0.5, 0.5], ["Sb", "4e", 0.2583, 0.2583, 0.2583]], "relaxed_in": "r²SCAN+rVV10", "starting_structure": "an ordered model of a disordered alloy, made by putting other elements into a structure from the Materials Project or the Crystallography Open Database and relaxing it with the learned potential PET-OMat"}, "values": {"binding_energy_from_the_valence_band_top_eV": 1116.83, "binding_energy_shift_eV": 0.43, "initial_state_part_eV": 0.05, "screening_part_eV": 0.38, "counted_from": "the valence band's top", "reference_counted_from": "the Fermi level"}, "ground_state": {"method": "r²SCAN+rVV10", "program": "our DFT code", "energy_above_hull_meV_per_atom": 14, "magnetic_order": "none"}, "notes_on_the_results": {"notes": ["In r²SCAN, whose gaps are usually too narrow, the hole pulls an empty level down to the valence band, and 0.1 electrons fall into it. That makes the energy less sure than usual. If a real hole does so too, its line has satellites, and this is the energy of its best screened part.", "The remaining notes are on the crystal's structure and ground state.", "In r²SCAN+rVV10, a gap as narrow as this crystal's is often half the real one, or less."]}, "run_times": {"this_property": ["Our DFT code, r²SCAN DFPT permittivity and Born charges with their ground state (8 atoms, 128 k-points, 686-point k-mesh for the density and further k-points of its own for the field's response): 41 s on 16 vCPUs (AMD EPYC).", "pydefect, image-charge correction: 2 s on 4 vCPUs (Intel Xeon).", "Its runs, timed or not, include those on its reference."]}}